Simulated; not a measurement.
{"material": "amorphous Sn₆₈Ga₂₁Hf₁₁ oxide", "family": "amorphous oxide semiconductors", "design": {"base": "Sn", "second": "Ga", "second_percent": 21, "third": "Hf", "third_percent": 11, "fourth": null, "fourth_percent": 0}, "nominal_atomic_percent": {"Ga": 7.25, "Hf": 3.8, "O": 65.46, "Sn": 23.49}, "method": "One cell of this glass, which learned potentials quenched from the melt and DFT then relaxed. One cell's values scatter about the glass's. Springs kept the hot anions from pairing. So fast a quench leaves more disorder than a real glass has, and the composition may really crystallise or unmix. VASP then calculated the cells in r²SCAN+rVV10 at one k-point, without spin. A cell counts as relaxed if no force is over 0.15 eV/Å. A learned potential proposes how the ions follow a strain or a field, and directions in which it slides are pinned. That can leave one cell's modulus a fifth too high. The moduli are Voigt's averages, an upper bound. Neighbours are counted within 1.32 times the cation's usual distance to its three nearest anions, and their means are over the cations. The mean bond length averages each kind of bond's median. The formation energy is from the elements' crystals and molecules, whose runs had their own cutoff and k-meshes, with no correction. The electrons' responses are plain r²SCAN's. ε∞ is from our DFT code, by perturbation theory on a 3×3×3 mesh, with the cells as VASP had relaxed them. The ions' part of κ is VASP's, with Born charges from a finite field at one k-point. The spectrum is VASP's, of independent electrons on a 3×3×3 mesh, with the empty bands raised by HSE06's shift. Tauc's line is fitted where α is 30,000 to 200,000 per cm, and no gap is given where it ends well below the cells' lowest transitions. The index is at 633 nm, from our DFT code's ε∞, with that spectrum's dispersion.", "check_against_measurements": {"summary": "Against measurements on dense films and bulk glasses of oxides and oxynitrides, this method's mean error, and its root-mean-square error in a change, were: density 1% low and 5% (45 cases); Young's modulus 18% low and 21% (29 cases); index 1% high and 3% (34 cases); dielectric constant κ 3% low and 37% (76 cases); Tauc gap 13% low and 23% (31 cases, and 1 with no value). Over amorphous materials of all sorts, they were 1% high and 2% for 50 bond lengths, and 1% high and 13% for 53 coordination numbers. No formation energy or thermal conductivity was compared. Those cases had ε∞ from VASP's finite field at one k-point, so the index and κ with our DFT code's ε∞ haven't been compared with measurements.", "properties": {"density": {"bar": "met", "least_change_taken_as_resolved": "12%"}, "Young's modulus": {"bar": "missed, with an error in a change of 21% (23% among films), against a bar of 11% and 64% for predicting no change", "least_change_taken_as_resolved": "26%"}, "refractive index": {"bar": "missed, with an error in a change of 4.1% among films, against a bar of 3.5% and 19% for predicting no change", "least_change_taken_as_resolved": "7%"}, "dielectric constant κ": {"bar": "missed, with an error in a change of 37% (45% among films), against a bar of 15% and 90% for predicting no change", "least_change_taken_as_resolved": "57%"}, "mean bond length": {"bar": "missed, with an error in a change of 2.7% among films, against a bar of 2% and 22% for predicting no change", "least_change_taken_as_resolved": "4%"}, "mean coordination number": {"bar": "missed, with an error in a change of 13% (15% among films), against a bar of 10% and 69% for predicting no change", "least_change_taken_as_resolved": "17%"}}}, "atoms_in_the_cell": {"Ga": 8, "Hf": 3, "O": 66, "Sn": 24}, "density_g_per_cm3": 6.653, "youngs_modulus_gpa": 129.43, "mean_coordination": 5.886, "mean_bond_length_angstrom": 2.059, "formation_energy_ev_per_atom": -1.943, "static_dielectric_constant": 14.518, "refractive_index": 2.113, "bulk_modulus_gpa": 114.852, "shear_modulus_gpa": 49.319, "electronic_dielectric_constant": 4.26, "hse06_gap_between_levels_at_gamma_ev": 2.229, "failures": [], "structure_from_the_learned_potential": {"cubic_cell_side_angstrom": 10.785, "positions_angstrom": {"Ga": [[1.32, 1.146, 1.917], [6.033, 9.868, 7.958], [2.466, 2.415, 10.254], [6.736, 3.77, 0.854], [5.316, 1.658, 9.346], [3.934, 8.004, 9.174], [0.874, 5.035, 10.711], [2.511, 9.628, 7.101]], "Hf": [[7.799, 9.088, 4.794], [7.441, 9.085, 10.396], [8.896, 6.186, 0.288]], "O": [[10.107, 4.401, 0.623], [7.649, 2.4, 1.802], [1.703, 4.011, 9.431], [2.365, 2.996, 1.268], [10.523, 10.322, 9.001], [8.269, 6.766, 8.883], [2.79, 8.411, 5.599], [5.339, 1.066, 1.982], [9.889, 6.787, 2.029], [10.7, 7.853, 7.519], [6.135, 9.469, 1.389], [2.28, 5.876, 0.754], [5.035, 4.329, 0.794], [4.408, 8.936, 7.463], [3.89, 1.267, 10.422], [6.601, 4.361, 7.793], [7.982, 4.895, 1.921], [0.242, 10.553, 2.825], [1.318, 0.95, 10.736], [9.435, 4.342, 7.495], [10.73, 6.394, 9.903], [6.592, 10.071, 6.232], [2.971, 0.008, 2.099], [1.749, 1.644, 3.771], [10.53, 1.786, 6.38], [4.256, 6.827, 2.154], [7.516, 7.155, 3.676], [8.333, 0.08, 0.364], [2.979, 6.007, 6.528], [6.768, 2.467, 10.01], [10.371, 1.864, 1.466], [5.916, 8.068, 9.289], [8.184, 7.826, 6.223], [9.433, 1.968, 3.984], [0.966, 9.963, 5.868], [4.121, 3.391, 3.511], [8.24, 5.265, 5.498], [9.325, 8.388, 10.746], [2.536, 0.543, 7.688], [7.533, 4.803, 10.161], [5.737, 10.515, 9.805], [2.186, 8.529, 8.662], [10.698, 6.239, 5.504], [7.001, 0.287, 4.067], [7.967, 1.888, 7.049], [5.559, 8.579, 4.227], [7.896, 9.965, 8.536], [8.416, 9.545, 2.672], [7.127, 7.224, 0.709], [1.359, 8.042, 3.182], [3.832, 2.958, 8.706], [4.215, 6.084, 9.106], [9.52, 1.963, 9.041], [2.25, 5.282, 3.411], [9.199, 10.447, 5.631], [3.688, 8.655, 0.186], [2.155, 3.459, 6.477], [4.404, 1.091, 5.17], [7.053, 3.075, 5.018], [4.582, 3.716, 6.254], [10.032, 4.36, 3.886], [0.958, 8.7, 0.656], [5.377, 1.145, 7.55], [4.898, 5.789, 4.596], [9.847, 8.276, 4.222], [5.885, 6.56, 6.856]], "Sn": [[6.258, 4.804, 5.776], [4.434, 10.472, 0.689], [0.067, 0.632, 4.694], [3.798, 1.443, 3.304], [6.06, 7.617, 2.426], [3.477, 4.618, 1.937], [8.07, 3.32, 8.704], [7.34, 0.445, 2.151], [0.278, 8.361, 9.459], [2.5, 7.704, 1.598], [3.064, 4.72, 8.057], [0.823, 8.023, 5.252], [4.584, 7.557, 5.703], [9.211, 3.252, 5.606], [6.452, 1.239, 5.71], [9.268, 6.223, 3.898], [3.532, 1.959, 6.85], [3.132, 4.588, 5.002], [10.298, 8.776, 2.217], [9.359, 3.357, 2.296], [10.101, 0.86, 10.538], [9.298, 6.465, 7.123], [9.32, 0.344, 7.514], [6.334, 6.12, 8.832]]}}, "structure_relaxed_by_dft": {"cubic_cell_side_angstrom": 10.765, "positions_angstrom": {"Ga": [[1.324, 1.152, 1.914], [6.017, 9.874, 7.941], [2.448, 2.403, 10.216], [6.718, 3.758, 0.856], [5.308, 1.67, 9.331], [3.93, 7.979, 9.168], [0.865, 5.019, 10.7], [2.514, 9.605, 7.088]], "Hf": [[7.799, 9.067, 4.784], [7.429, 9.065, 10.36], [8.883, 6.179, 0.282]], "O": [[10.067, 4.388, 0.618], [7.634, 2.392, 1.804], [1.658, 3.992, 9.396], [2.342, 3.006, 1.253], [10.514, 10.302, 8.978], [8.239, 6.768, 8.879], [2.798, 8.387, 5.566], [5.332, 1.075, 1.976], [9.874, 6.776, 2.019], [10.691, 7.851, 7.49], [6.119, 9.449, 1.386], [2.273, 5.88, 0.748], [5.013, 4.319, 0.776], [4.402, 8.923, 7.446], [3.878, 1.26, 10.404], [6.592, 4.341, 7.779], [7.967, 4.896, 1.935], [0.236, 10.543, 2.815], [1.323, 0.924, 10.716], [9.429, 4.346, 7.492], [10.706, 6.379, 9.866], [6.587, 10.052, 6.214], [2.973, 10.753, 2.111], [1.752, 1.65, 3.776], [10.529, 1.792, 6.377], [4.25, 6.817, 2.157], [7.503, 7.135, 3.679], [8.318, 0.072, 0.362], [2.937, 5.998, 6.521], [6.771, 2.457, 10.004], [10.358, 1.876, 1.455], [5.891, 8.04, 9.292], [8.152, 7.803, 6.228], [9.406, 1.961, 3.981], [0.981, 9.95, 5.848], [4.108, 3.386, 3.499], [8.218, 5.237, 5.476], [9.316, 8.377, 10.714], [2.536, 0.543, 7.692], [7.52, 4.798, 10.149], [5.737, 10.494, 9.792], [2.184, 8.5, 8.648], [10.68, 6.213, 5.494], [7.001, 0.284, 4.058], [7.958, 1.891, 7.033], [5.564, 8.576, 4.213], [7.89, 9.951, 8.514], [8.4, 9.52, 2.668], [7.127, 7.216, 0.712], [1.363, 8.035, 3.187], [3.817, 2.962, 8.691], [4.193, 6.056, 9.091], [9.512, 1.966, 9.042], [2.227, 5.275, 3.396], [9.192, 10.431, 5.617], [3.671, 8.648, 0.19], [2.133, 3.436, 6.449], [4.392, 1.071, 5.161], [7.02, 3.064, 4.992], [4.562, 3.712, 6.242], [10.042, 4.348, 3.874], [0.959, 8.689, 0.655], [5.369, 1.146, 7.533], [4.881, 5.784, 4.584], [9.83, 8.258, 4.219], [5.862, 6.535, 6.852]], "Sn": [[6.239, 4.787, 5.763], [4.429, 10.455, 0.69], [0.076, 0.64, 4.686], [3.798, 1.435, 3.301], [6.059, 7.602, 2.417], [3.466, 4.615, 1.929], [8.068, 3.319, 8.694], [7.326, 0.438, 2.144], [0.283, 8.35, 9.437], [2.499, 7.704, 1.605], [3.022, 4.71, 8.04], [0.824, 8.001, 5.252], [4.598, 7.56, 5.689], [9.198, 3.25, 5.6], [6.439, 1.237, 5.694], [9.253, 6.201, 3.887], [3.522, 1.955, 6.835], [3.109, 4.585, 4.99], [10.281, 8.764, 2.21], [9.338, 3.348, 2.297], [10.088, 0.842, 10.525], [9.283, 6.459, 7.12], [9.314, 0.351, 7.502], [6.308, 6.096, 8.822]]}}, "run_times": ["r²SCAN response to a field in our DFT code, 4 runs (99 to 104 atoms): 32 to 40 s each on one H100."]}